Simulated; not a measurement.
{"formula": "KNaNbOF5", "space_group": "Pna2_1", "property": "phonon spectrum", "method": {"name": "harmonic phonons by finite displacements in r²SCAN", "program": "The DFT code for the forces and phonopy 4.13 for the interpolation, with our own scripts for the force constants and sums", "known_error": "In our tests of r²SCAN on insulators without moments, the highest optical frequency at Γ, without any longitudinal shift, was typically 1.3% from the measured one (91 crystals) and the entropy at 298 K 1.2% (62), with nine in ten within about 6 and 4%, but one soft polar mode was 30% too low."}, "notes": ["The force constants are from frozen waves at 8 distinct wavevectors, on a superlattice that is at least 11 Å across.", "The LO–TO splitting is from Born charges and ε∞ found by perturbation theory with r²SCAN.", "The optical frequencies at Γ are without the shift of the longitudinal modes.", "The sums over the modes are given whether or not the crystal survives to each temperature, and leave out anharmonicity and thermal expansion.", "An instability between the calculated wavevectors could be missed, as could a weak one to a uniform strain.", "The Debye temperature is that of a Debye spectrum with the same mean frequency, and can lie far from the usual one, which rests on the sound waves.", "The dispersion's lines are in the reciprocal axes of the conventional cell, and run from Γ up to the wave that doubles the primitive cell. A point with * is interpolated, which is least sure for the lowest branches, and can make a real mode imaginary. At ζ = 0 the longitudinal modes have their shift for that direction. Only the lowest and the highest modes are listed, and … stands for the rest.", "Wavevectors q are in the reciprocal axes of the conventional cell.", "The remaining notes are on the crystal's structure and ground state.", "In a wide-gap oxide of Ti, V, Nb, Ta, Mo or W, the gap in r²SCAN is typically 0 to 15% below the measured edge of absorption, by our tests."], "structure": {"cell": {"a": 11.837, "b": 5.884, "c": 8.143}, "sites": [["K", "4a", 0.0402, 0.0331, 0], ["Na", "4a", 0.1374, 0.5508, 0.246], ["Nb", "4a", 0.1519, 0.5412, 0.7394], ["O", "4a", 0.2209, 0.902, 0.199], ["F", "4a", 0.003, 0.2842, 0.2762], ["F", "4a", 0.0467, 0.285, 0.705], ["F", "4a", 0.126, 0.647, 0.5152], ["F", "4a", 0.1396, 0.4641, 0.9727], ["F", "4a", 0.2116, 0.837, 0.8019]], "relaxed_in": "r²SCAN", "starting_structure": "a measured one from the Crystallography Open Database"}, "values": {"has_imaginary_modes": false, "highest_frequency_cm-1": 959, "optical_frequencies_at_gamma_cm-1": [45, 49, 52, 63, 64, 65, 77, 78, 80, 85, 86, 86, 91, 91, 92, 98, 102, 104, 106, 110, 114, 118, 119, 124, 127, 131, 134, 134, 135, 136, 140, 145, 146, 148, 157, 159, 164, 165, 165, 169, 172, 175, 177, 185, 187, 196, 199, 201, 204, 204, 210, 210, 220, 222, 235, 238, 242, 251, 251, 254, 257, 261, 267, 270, 271, 273, 274, 281, 282, 282, 284, 285, 296, 300, 306, 308, 308, 321, 322, 326, 328, 376, 379, 382, 404, 489, 492, 501, 503, 536, 540, 546, 549, 549, 554, 563, 572, 584, 588, 595, 602, 916, 922, 925, 955], "highest_longitudinal_frequency_at_gamma_cm-1": 959, "frequencies_at_zone_boundary_cm-1": {"q = (1/2, 0, 0)": [25, 25, 36, 36, 50, 50, 68, 68, 70, 70, 74, 74, 82, 82, 90, 90, 92, 92, 101, 101, 104, 104, 114, 114, 120, 120, 127, 127, 129, 129, 132, 132, 145, 145, 148, 148, 153, 153, 160, 160, 166, 166, 174, 174, 180, 180, 181, 181, 194, 194, 201, 201, 206, 206, 214, 214, 237, 237, 242, 242, 252, 252, 259, 259, 264, 264, 271, 271, 278, 278, 282, 282, 284, 284, 291, 291, 302, 302, 310, 310, 321, 321, 327, 327, 379, 379, 404, 404, 490, 490, 507, 507, 540, 540, 546, 546, 557, 557, 572, 572, 586, 586, 603, 603, 920, 920, 957, 957], "q = (0, 0, 1/2)": [34, 34, 45, 45, 63, 63, 65, 65, 76, 76, 79, 79, 82, 82, 86, 86, 92, 92, 99, 99, 102, 102, 107, 107, 119, 119, 131, 131, 136, 136, 137, 137, 144, 144, 146, 146, 160, 160, 160, 160, 170, 170, 171, 171, 183, 183, 188, 188, 195, 195, 204, 204, 209, 209, 215, 215, 227, 227, 241, 241, 254, 254, 259, 259, 267, 267, 270, 270, 273, 273, 280, 280, 282, 282, 286, 286, 305, 305, 309, 309, 327, 327, 327, 327, 378, 378, 388, 388, 494, 494, 495, 495, 531, 531, 540, 540, 574, 574, 582, 582, 601, 601, 610, 610, 920, 920, 937, 937], "q = (1/2, 1/2, 0)": [47, 47, 54, 54, 56, 56, 62, 62, 75, 75, 77, 77, 83, 83, 88, 88, 88, 88, 96, 96, 101, 101, 105, 105, 112, 112, 117, 117, 120, 120, 132, 132, 134, 134, 142, 142, 159, 159, 163, 163, 167, 167, 172, 172, 181, 181, 187, 187, 197, 197, 202, 202, 210, 210, 219, 219, 228, 228, 233, 233, 253, 253, 253, 253, 268, 268, 275, 275, 278, 278, 283, 283, 288, 288, 296, 296, 306, 306, 310, 310, 322, 322, 326, 326, 380, 380, 396, 396, 491, 491, 502, 502, 544, 544, 551, 551, 560, 560, 566, 566, 601, 601, 609, 609, 929, 929, 929, 929], "q = (0, 1/2, 0)": [51, 51, 56, 56, 61, 61, 64, 64, 70, 70, 75, 75, 80, 80, 86, 86, 92, 92, 96, 96, 100, 100, 104, 104, 108, 108, 120, 120, 123, 123, 127, 127, 136, 136, 142, 142, 160, 160, 164, 164, 167, 167, 170, 170, 182, 182, 192, 192, 194, 194, 201, 201, 210, 210, 212, 212, 230, 230, 236, 236, 252, 252, 263, 263, 264, 264, 274, 274, 278, 278, 284, 284, 288, 288, 298, 298, 308, 308, 310, 310, 316, 316, 328, 328, 377, 377, 399, 399, 491, 491, 502, 502, 544, 544, 551, 551, 560, 560, 568, 568, 599, 599, 611, 611, 928, 928, 930, 930], "q = (1/2, 1/2, 1/2)": [51, 51, 52, 52, 65, 65, 67, 67, 72, 72, 77, 77, 81, 81, 86, 86, 93, 93, 97, 97, 103, 103, 103, 103, 114, 114, 116, 116, 133, 133, 135, 135, 138, 138, 143, 143, 154, 154, 162, 162, 170, 170, 171, 171, 185, 185, 190, 190, 201, 201, 207, 207, 213, 213, 217, 217, 230, 230, 231, 231, 251, 251, 258, 258, 264, 264, 266, 266, 276, 276, 280, 280, 290, 290, 290, 290, 303, 303, 312, 312, 324, 324, 324, 324, 387, 387, 388, 388, 495, 495, 498, 498, 543, 543, 543, 543, 560, 560, 576, 576, 607, 607, 608, 608, 925, 925, 931, 931], "q = (1/2, 0, 1/2)": [53, 53, 53, 53, 58, 58, 58, 58, 76, 76, 76, 76, 85, 85, 85, 85, 93, 93, 93, 93, 104, 104, 104, 104, 124, 124, 124, 124, 137, 137, 137, 137, 145, 145, 145, 145, 159, 159, 159, 159, 175, 175, 175, 175, 181, 181, 181, 181, 198, 198, 198, 198, 210, 210, 210, 210, 238, 238, 238, 238, 258, 258, 258, 258, 266, 266, 266, 266, 278, 278, 278, 278, 284, 284, 284, 284, 307, 307, 307, 307, 326, 326, 326, 326, 384, 384, 384, 384, 494, 494, 494, 494, 535, 535, 535, 535, 578, 578, 578, 578, 604, 604, 604, 604, 931, 931, 931, 931], "q = (0, 1/2, 1/2)": [54, 54, 58, 58, 63, 63, 67, 67, 67, 67, 76, 76, 82, 82, 91, 91, 93, 93, 98, 98, 100, 100, 101, 101, 111, 111, 120, 120, 127, 127, 136, 136, 140, 140, 141, 141, 154, 154, 164, 164, 167, 167, 175, 175, 185, 185, 193, 193, 199, 199, 206, 206, 211, 211, 213, 213, 232, 232, 237, 237, 251, 251, 257, 257, 265, 265, 269, 269, 276, 276, 279, 279, 287, 287, 293, 293, 303, 303, 312, 312, 318, 318, 327, 327, 379, 379, 396, 396, 494, 494, 499, 499, 536, 536, 552, 552, 557, 557, 578, 578, 602, 602, 613, 613, 925, 925, 931, 931]}, "dispersion_cm-1": {"(ζ, 0, 0)": {"ζ = 0": [0, 0, 0, 45, 49, 52, 63, 64, 65, 78, 79, 80, 86, 86, 86, 91, 91, "…", 603, 916, 925, 955, 959], "ζ = 1/4*": [13, 18, 26, 37, 51, 58, 59, 65, 69, 71, 76, 82, 83, 84, 88, "…", 603, 917, 924, 956, 958], "ζ = 1/2": [25, 25, 36, 36, 50, 50, 68, 68, 70, 70, 74, 74, 83, 83, 90, 90, 92, 92, 101, 101, 104, 104, 114, 114, 120, 120, 127, 127, 129, 129, "…", 572, 572, 586, 586, 603, 603, 921, 921, 957, 957]}, "(0, ζ, 0)": {"ζ = 0": [0, 0, 0, 45, 49, 53, 63, 63, 65, 77, 78, 80, 85, 86, 86, 91, 91, 92, "…", 626, 916, 922, 936, 955], "ζ = 1/4*": [33, 36, 45, 53, 53, 55, 61, 61, 68, 71, 78, 78, 81, 86, 86, 91, "…", 621, 920, 924, 933, 945], "ζ = 1/2": [51, 51, 56, 56, 61, 61, 64, 64, 70, 70, 75, 75, 80, 80, 86, 86, 92, 92, 96, 96, 100, 100, 104, 104, 108, 108, 120, 120, 123, 123, "…", 568, 568, 599, 599, 611, 611, 928, 928, 930, 930]}, "(0, 0, ζ)": {"ζ = 0": [0, 0, 0, 45, 49, 52, 63, 63, 65, 77, 78, 80, 85, 86, 86, 91, 92, 92, "…", 625, 918, 922, 925, 955], "ζ = 1/4*": [18, 24, 42, 48, 55, 58, 60, 64, 65, 77, 78, 80, 84, 84, 90, "…", 621, 919, 922, 928, 949], "ζ = 1/2": [34, 34, 45, 45, 63, 63, 65, 65, 76, 76, 79, 79, 82, 82, 86, 86, 92, 92, 99, 99, 102, 102, 107, 107, 119, 119, 131, 131, 136, 136, "…", 582, 582, 601, 601, 610, 610, 920, 920, 937, 937]}}, "density_of_states": {"bin_width_cm-1": 50, "percent_of_modes": [2, 16, 15, 13, 9, 15, 7, 3, 0, 3, 4, 5, 3, 0, 0, 0, 0, 0, 4, 0]}, "mean_frequency_cm-1": 269, "mean_frequency_by_element_cm-1": {"K": 124, "Na": 207, "Nb": 264, "O": 420, "F": 282}, "debye_temperature_of_the_mean_frequency_K": 517, "widest_gap_cm-1": 290, "branch_groups": [{"branches": 84, "range_cm-1": [0, 332], "kinetic_energy_percent": {"F": 51, "K": 14, "Na": 14, "Nb": 10, "O": 10}}, {"branches": 4, "range_cm-1": [376, 417], "kinetic_energy_percent": {"F": 89}}, {"branches": 4, "range_cm-1": [489, 513], "kinetic_energy_percent": {"F": 96}}, {"branches": 12, "range_cm-1": [531, 626], "kinetic_energy_percent": {"F": 80, "Nb": 19}}, {"branches": 4, "range_cm-1": [916, 959], "kinetic_energy_percent": {"O": 85, "Nb": 13}}], "zero_point_energy_meV_per_atom": 50.1, "vibrational_free_energy_meV_per_atom": {"50 K": 50, "100 K": 47, "200 K": 32, "298 K": 8, "600 K": -105, "1000 K": -311}, "vibrational_entropy_J_per_K_mol_atoms": {"50 K": 2.9, "100 K": 8.8, "200 K": 19.4, "298 K": 27.3, "600 K": 43.1, "1000 K": 55.4}, "isochoric_heat_capacity_J_per_K_mol_atoms": {"50 K": 5.5, "100 K": 11.9, "200 K": 18.3, "298 K": 21.1, "600 K": 23.7, "1000 K": 24.5}, "isochoric_specific_heat_at_298_K_J_per_g_K": 0.713, "mean_on_site_force_constant_N_per_m": {"K": 40, "Na": 63, "Nb": 687, "O": 270, "F": 122}, "rms_displacement_along_one_axis_at_298_K_Å": {"K": 0.142, "Na": 0.127, "Nb": 0.108, "O": 0.15, "F": 0.148}, "rms_displacement_along_one_axis_at_0_K_Å": {"K": 0.063, "Na": 0.065, "Nb": 0.04, "O": 0.072, "F": 0.071}, "rms_displacement_by_axis_at_298_K_Å": {"K": {"a": 0.164, "b": 0.128, "c": 0.132}, "Na": {"a": 0.123, "b": 0.132, "c": 0.125}, "Nb": {"a": 0.11, "b": 0.111, "c": 0.104}, "O": {"a": 0.135, "b": 0.152, "c": 0.162}, "F": {"a": 0.153, "b": 0.15, "c": 0.142}}}, "measured": ["Measured on KNaNbOF5 (P4/nmm): highest zone-centre phonon 975 cm⁻¹ (ATR infrared spectroscopy)."], "ground_state": {"method": "r²SCAN", "program": "dft", "energy_above_hull_meV_per_atom": 4, "magnetic_order": "none"}, "notes_on_the_results": {"notes": ["The zone's boundary is listed only where a wave doubles the cell. The softest mode there has 36% of its kinetic energy on F, 36% on Nb and 14% on K, and moves the atoms mostly along c."]}, "run_times": {"this_property": ["r²SCAN single point (36 atoms, 32 k-points): 73 s on 4 vCPUs (Intel Xeon).", "r²SCAN single point, 245 runs: from 10 s (36 atoms, 32 k-points) to 2.6 min (72 atoms, 16 k-points) on 16 vCPUs, summing to 1.9 h.", "r²SCAN DFPT permittivity and Born charges with their ground state (36 atoms, 16 k-points, further k-points of its own for the field's response): 16 s on 16 vCPUs (AMD EPYC).", "phonopy, phonon spectrum and thermal properties from given force constants (36 atoms): 6 s on 4 vCPUs (AMD EPYC).", "phonopy, phonon density of states from given force constants (36 atoms): 3 s on 4 vCPUs (AMD EPYC).", "phonopy, phonon dispersion from given force constants (36 atoms): 2 s on 4 vCPUs (AMD EPYC).", "Together these used 31 vCPU-hours."]}}